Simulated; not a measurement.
{"material": "amorphous Ge₃₇Si₁₈Se₄₅", "nominal_atomic_percent": {"Ge": 37.0, "Se": 45.0, "Si": 18.0}, "how_its_cells_were_made": "A learned potential (a NEP) cooled 6 melts of about 100 atoms (starting temperature 1200 K) at 0.7 K/ps, under 0.3 GPa, and another, PET-MAD, annealed them. VASP, in r²SCAN+rVV10 without spin, then relaxed each glass's atoms and volume at 0 K. The melts were cooled under a load, which was chosen to bring six trial glasses near their measured densities. So fast a quench leaves more disorder than a real glass has, and the composition may really crystallise or unmix.", "cell": "Number 3 of 6. One cell's values scatter about the glass's.", "atoms_in_the_cell": {"Ge": 37, "Se": 45, "Si": 18}, "structure": {"method": "A learned potential's quench, last relaxed in r²SCAN+rVV10 by our DFT code.", "cubic_cell_side_angstrom": 13.787, "positions_angstrom": {"Ge": [[8.48, 5.84, 3.31], [10.12, 2.0, 2.54], [5.99, 4.1, 8.53], [6.47, 7.0, 2.37], [8.89, 2.93, 12.58], [6.58, 0.36, 8.31], [6.04, 8.51, 4.34], [8.93, 1.5, 8.65], [3.37, 3.04, 5.89], [12.15, 8.75, 11.28], [4.48, 5.99, 8.06], [9.48, 4.75, 7.02], [2.05, 1.19, 4.75], [2.23, 1.57, 2.24], [6.1, 8.07, 10.69], [7.23, 3.1, 5.22], [2.71, 9.52, 10.68], [11.59, 6.1, 7.03], [12.22, 2.59, 3.62], [9.05, 4.87, 11.07], [2.93, 12.79, 5.58], [10.71, 1.99, 0.13], [7.2, 3.44, 0.55], [7.5, 6.47, 12.0], [3.37, 3.41, 0.79], [13.59, 1.79, 1.72], [10.47, 13.76, 12.51], [13.34, 1.12, 5.22], [12.62, 4.45, 5.33], [0.86, 5.88, 4.99], [10.77, 9.47, 13.2], [8.16, 3.42, 2.87], [3.78, 7.33, 10.08], [4.49, 7.4, 5.97], [8.86, 7.87, 13.51], [5.54, 2.22, 6.89], [8.33, 3.91, 8.98]], "Se": [[5.71, 0.12, 3.64], [9.44, 2.44, 6.11], [7.89, 9.74, 5.21], [0.23, 12.01, 11.67], [3.5, 9.71, 12.98], [1.02, 6.25, 7.36], [5.41, 3.15, 10.69], [13.53, 5.72, 1.73], [3.09, 7.07, 2.12], [13.49, 2.79, 6.88], [11.17, 10.4, 3.14], [3.48, 9.35, 6.98], [13.07, 13.15, 1.57], [11.59, 13.38, 5.99], [2.27, 2.42, 12.57], [1.97, 3.09, 9.22], [9.99, 5.87, 0.66], [5.36, 1.82, 0.24], [0.41, 9.37, 0.92], [12.71, 6.57, 12.04], [2.82, 5.89, 11.72], [8.02, 12.98, 6.65], [10.58, 6.81, 4.09], [0.18, 9.67, 8.27], [7.52, 5.55, 5.65], [12.89, 2.72, 13.41], [6.02, 5.42, 13.6], [7.64, 8.91, 1.42], [4.46, 12.86, 11.12], [6.94, 8.5, 8.47], [2.79, 13.19, 1.27], [4.32, 4.25, 3.98], [12.74, 0.97, 9.53], [0.25, 8.16, 4.43], [9.42, 13.54, 3.04], [10.98, 11.73, 9.32], [0.93, 11.49, 5.27], [6.93, 10.2, 11.47], [2.63, 12.83, 8.17], [10.51, 8.05, 9.68], [6.25, 12.02, 0.58], [8.39, 0.76, 11.55], [9.81, 11.7, 13.76], [4.44, 10.15, 3.39], [11.96, 4.53, 9.01]], "Si": [[5.17, 11.19, 12.53], [2.58, 4.6, 7.62], [6.62, 11.31, 6.25], [0.59, 11.76, 7.5], [3.23, 3.74, 11.0], [0.89, 7.63, 2.32], [3.99, 11.3, 9.51], [4.99, 11.91, 4.66], [3.15, 6.19, 4.27], [12.09, 13.02, 10.85], [11.0, 12.34, 1.97], [0.32, 10.01, 10.55], [11.98, 9.09, 1.44], [4.98, 13.64, 1.5], [11.12, 5.96, 10.5], [5.42, 10.17, 7.93], [11.54, 6.84, 2.03], [12.44, 13.02, 8.04]]}}, "density": {"method": "The volume that VASP's r²SCAN+rVV10 gave after the learned potential's quench.", "known_error": "It was about 4% under the measured density in 32 chalcogenide glasses and films.", "g_per_cm3": 4.27}, "thermal_conductivity": {"method": "Calculated by the harmonic theory of Allen and Feldman, in r²SCAN+rVV10 without spin, by our plane-wave PAW DFT code. That relaxed the cell's atoms again at its volume, to 0.003 eV/Å, and found its force constants by perturbation theory, at 300 eV and Γ. They were interpolated to 4×4×4 wavevectors, with the long-ranged forces of the Born charges. A mode's diffusivity sums its couplings to the others by the heat flux, and we gave that sum's delta function a Gaussian's standard deviation of 0.51 meV, which is four spacings of the lower half of the modes. The modes have Bose–Einstein statistics, and the structure is frozen at every temperature. Anharmonicity, the long free paths of sound waves, any electrons' heat and a film's interfaces are left out.", "known_error": "It usually reads low, and it failed its check on changes. For about 35 chalcogenide glasses and films at room temperature, it gave a median of about 0.75 of the measured value, and 0.6 to 1.15 for eight in ten. Most bulk selenides read about 0.7, as did Ge₂Sb₂Te₅, the best-measured film, while one laboratory's films and two Te-rich glasses mostly read high. It followed the changes among bulk Ge–Ga–Se glasses, but among like tellurides it did worse than assuming none. Other temperatures are unchecked, and many such glasses soften or crystallise below 600 K.", "at_300_k_w_per_m_k": 0.21, "along_x_y_and_z_at_300_k_w_per_m_k": [0.196, 0.197, 0.236], "by_temperature_w_per_m_k": {"100 K": 0.181, "150 K": 0.197, "200 K": 0.204, "250 K": 0.207, "300 K": 0.21, "400 K": 0.212, "500 K": 0.213, "600 K": 0.214}}, "dielectric_response": {"method": "Perturbation theory in r²SCAN+rVV10 by our DFT code, on one shifted k-point, with the ions' part from the harmonic modes at Γ. One soft mode can dominate that part in a cell.", "known_error": "These weren't checked against measurements, and defect levels in a quenched cell's gap can inflate them. In 99 chalcogenide cells the electronic constant was a median 6% above that of a method in VASP, and the static one 9%. In this cell, the program warned that the k-points may be too few for this response.", "electronic_dielectric_constant": 10.2, "static_dielectric_constant": 13.9, "mean_born_charges_e": {"Ge": 1.01, "Se": -1.63, "Si": 1.99}}, "run_times": ["r²SCAN+rVV10 relaxation, perturbation theory with a field and Allen–Feldman sums in our DFT code (100 atoms): 815 s on 16 vCPUs (AMD EPYC)."]}